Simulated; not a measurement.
{"formula": "SrGeV2O8", "space_group": "C2/m", "property": "effective masses", "method": {"name": "r²SCAN without spin–orbit coupling or phonons, as the bare bands' conductivity masses, averaged over each edge's carriers at 300 K", "program": "The DFT code and BoltzTraP2 26.3.1"}, "notes": ["A carrier's mass is the harmonic mean over directions.", "The distance to the next band is the least at one k-point, among the states within 0.1 eV of the edge.", "Coordinates of k are in the reciprocal axes of the conventional cell.", "The remaining notes are on the crystal's structure and ground state.", "In our tests on thirteen oxides of pentavalent V, the gap in r²SCAN was from 13% narrower than the measured one to 30% wider, and more often wider."], "caution": "Some of these results are doubtful; see the notes after them.", "values": {"electron_mass_mₑ": 3.3, "electron_masses_by_direction_mₑ": {"along b": 1.5, "at 3° from a": 5.1, "at 3° from the normal to the ab plane": 21}, "electron_density_of_states_mass_mₑ": 7.9, "effective_density_of_conduction_states_at_300_K_per_cm3": 5.6e+20, "conduction_bottom_at": "near k = (0.01, 0.65, 0.03)", "distance_to_the_next_conduction_band_eV": 0.3, "hole_mass_mₑ": 2.3, "hole_masses_by_direction_mₑ": {"along b": 1.2, "at 5° from [10−1]": 3.4, "at 4° from [101]": 7.7}, "hole_density_of_states_mass_mₑ": 2.9, "effective_density_of_valence_states_at_300_K_per_cm3": 1.3e+20, "valence_top_at": "zone-boundary point k = (0, 0, 0.5)", "distance_to_the_next_valence_band_eV": 0.21}, "structure": {"cell": {"a": 8.369, "b": 5.515, "c": 7.156, "beta": 92.83}, "sites": [["Sr", "2a", 0, 0, 0], ["Ge", "2c", 0, 0, 0.5], ["V", "4i", 0.3696, 0, 0.7102], ["O", "4i", 0.2214, 0, 0.5422], ["O", "4i", 0.3025, 0, 0.9228], ["O", "8j", 0.0162, 0.2351, 0.3101]], "relaxed_in": "r²SCAN", "starting_structure": "a calculated one, made by putting other elements into a structure from the Materials Project or the Crystallography Open Database and relaxing it with the learned potential PET-OMat"}, "ground_state": {"method": "r²SCAN", "program": "dft", "energy_above_hull_meV_per_atom": 5, "magnetic_order": "none"}, "notes_on_the_results": {"notes": ["The remaining notes are on the crystal's structure and ground state.", "The crystal lies 5 meV per atom above another structure of this formula, one built by analogy with a form of SrGeP₂O₈, in space group C2/c."], "on_the_method": {"known_error": "We have no test on bands as narrow as its electrons', whose masses depend strongly on the functional, and whose real carriers often hop as small polarons, while in our tests the holes' masses of nine semiconductors were 13% off HSE06's."}}, "run_times": {"this_property": ["r²SCAN single point with band energies, 2 runs (12 atoms, 64 k-points): 8 s (bands at 1 k-point) and 16 s (bands at 93 k-points) on 4 vCPUs (AMD EPYC).", "r²SCAN single point with band energies, 4 runs (12 atoms, 64 k-points): from 9 s (bands at 289 k-points) to 13 s (bands at 320 k-points) on 16 vCPUs (AMD EPYC), summing to 43 s.", "BoltzTraP2, band interpolation and Boltzmann transport (12 atoms, 6 bands, 608 irreducible k-points): 7 s on 4 vCPUs (AMD EPYC).", "Together these used 14 vCPU-minutes."]}}